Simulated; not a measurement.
{"material": "a (001) superlattice of anatase TiO₂ and HfO₂, with 5 and 1 planes of cations in turn, stress-free", "wanted": "its permittivity, soft modes and gap, as a capacitor's dielectric", "series": ["a (001) superlattice of anatase TiO₂ and HfO₂, stress-free: the number of planes of each changes", "a (001) superlattice of anatase TiO₂ and another oxide, with 5 and 1 planes of cations in turn, stress-free: that oxide changes"], "method": "Plane-wave PAW DFT in VASP 6.6.1 (a patched build, r10), at 0 K and without spin, in a neutral periodic cell, Ti₁₀Hf₂O₂₄. It has a cutoff of 600 eV, mostly the GW potentials, a correction for Pulay stress, and 16 k-points, moved a quarter of a step off Γ. The learned potential PET-MAD searched for distortions from 34 shaken starts, and PBEsol relaxed its lowest minimum. Each functional relaxed the atoms and the lattice itself, and went on downhill wherever a vibration at Γ was unstable, alone or with a strain, whose stiffness was taken from the learned potential. So only distortions with this cell's period were tried. Force constants are by central differences: along all 105 directions in PBEsol, and along the soft and polar ones (19 in r²SCAN+rVV10 and 22 in the LDA) in the others, with PBEsol's between the rest. Optical permittivities and Born charges are by perturbation theory, which VASP doesn't have for meta-GGAs. So each permittivity that is labelled r²SCAN+rVV10 has that functional's structure and forces, but PBEsol's optical part and Born charges on that structure. For fields of 1 MV/cm, the atoms are relaxed at fixed strain under the field's forces on their zero-field Born charges, with the symmetry that the field leaves. Gaps are on a finer mesh through Γ. A hybrid's is for the r²SCAN+rVV10 structure, as PBEsol's gap there plus the hybrid's change from it on a coarse mesh. The dielectric-dependent hybrid is PBE0 with its share of exact exchange set to 1 over PBEsol's mean optical permittivity there.", "definitions": "Permittivities are relative and at fixed strain, for one domain with classical ions at 0 K, and have no part from moving walls, hopping defects or carriers. a, b and c are the conventional axes of the ideal anatase structure, as this cell deforms them. Where it shears them, values along a, b and c are along the three perpendicular directions that lie nearest to them. A mean is a third of the trace. A numerical range is for every force constant being 0.1 eV/Å² stiffer or softer, and a permittivity is given as over a value where a direction that carries a dipole is too flat to resolve. The permittivity between two fields is the change in electric displacement over the change in field, each applied to the relaxed cell. An axis's soft mode is the lowest transverse vibration that gives at least a tenth of the ions' permittivity along it, or else the one that gives most. Where several give about a tenth, a slight change in the forces can change which that is. A negative frequency is an imaginary one. A polar distortion is one that allows a polarisation which the ions on their ideal sites wouldn't, and may be only a dopant's off-centring. Shifts are from the nearest ideal sites, less the anions' mean shift. Their polarisation has no part from the electrons, and includes that of the atoms that move around a dopant or vacancy, which isn't ferroelectricity. Space groups hold within 0.012 Å, and coordinations are Hoppe's effective ones. A cell's framework is the bonds of the cations on Ti's sites, up to 1.3 times each one's mean length. The cell counts as its phase while it keeps most of the ideal framework's bonds, gains few others, and keeps roughly its shape, so it may be tilted, distorted, or rebuilt around a dopant.", "known_errors": ["Against measurements, where the first method is judged by marks that were set beforehand. In these checks alone, a cell with any polar distortion counts as having a 1/ε of 0, since none of the measured crystals is ferroelectric.", "1/ε of rutile, anatase, SnO₂ and GeO₂ at room temperature, in r²SCAN+rVV10, PBEsol and the LDA: 7 values are off by a mean 27%, 31% and 21%, or with signs −23%, −31% and −19% (mark 20%). That misses.", "1/ε of rutile, titanates and BaZrO₃ under 50 K, in r²SCAN+rVV10, PBEsol and the LDA: 6 values are off by a mean 32%, 49% and 31%, or with signs −27%, −49% and −2.7% (mark 20%). That misses.", "1/ε between undoped oxides or their axes, in r²SCAN+rVV10, PBEsol and the LDA: 20 changes are off by 23%, 24% and 26% of their mean size (mark 50%); the sign is right in 20, 20 and 20 of 20 (mark 80%). That passes. Scored again afterwards, with each polar cell's own permittivity: 20 changes are off by 24%, 26% and 26% of their mean size; the sign is right in 20, 19 and 20 of 20.", "SrTiO₃'s permittivity between ±1 MV/cm at room temperature, from a fit that is probably extrapolated, and which of two directions in rutile a field lowers more, in r²SCAN+rVV10, PBEsol and the LDA: 1 value is off by 39%, 54% and 17%, or with signs 39%, 54% and 17% (mark 30%); the sign is right in 1, 1 and 1 of 1 (mark 100%). That misses.", "Undoped oxides' soft modes at room temperature, in r²SCAN+rVV10, PBEsol and the LDA: 11 values are off by a mean 17%, 27% and 15%, or with signs −14%, −27% and −9% (mark 15%). That misses.", "Undoped oxides' lattice constants at room temperature, in r²SCAN+rVV10, PBEsol and the LDA: 12 values are off by a mean 0.2%, 0.3% and 1.2%, or with signs −0.2%, −0.3% and −1.2% (mark 0.5%). That passes.", "Undoped oxides' optical permittivity, which for the first method is PBEsol's on its structure, in r²SCAN+rVV10, PBEsol and the LDA: 7 values are off by a mean 15%, 16% and 15%, or with signs 15%, 16% and 15% (mark 10%). That misses.", "Undoped oxides' gaps, mostly optical ones, in HSE06, the dielectric-dependent hybrid, r²SCAN+rVV10, PBEsol and the LDA: 18 values are off by a mean 8%, 6%, 29%, 42% and 40%, or with signs −2.6%, 3.0%, −29%, −42% and −40% (mark 10%); 11 changes are off by 38%, 20%, 38%, 48% and 43% of their mean size (mark 50%); the sign is right in 10, 11, 10, 9 and 10 of 11 (mark 80%). That passes.", "No superlattice has a check against measurements.", "A ferroelectric cell's permittivity is that of one frozen domain. So a dopant or strain that makes it more polar can lower it here, and yet raise it at room temperature, by bringing the Curie point nearer. No such permittivity has a check against measurements.", "A finer k-mesh moved a soft mode's force constant by up to 0.1 eV/Å² in rutile, anatase and SrTiO₃, which is about 3% of a permittivity of 100, and 30% of one of 1,000. Equivalent axes can differ by as much. Four cases were repeated whole on finer meshes, which moved their gaps by under 1%.", "In the first 63 repeats in Quantum ESPRESSO, with other potentials, PBEsol's 1/ε differed by a median 3%. Soft crystals differed more: KTaO₃'s permittivity was about 330 here and 2,500 there, and BaO's 109 and 75.", "The learned potential slightly favours polar forms. Of the first 135 cells that were searched again from another seed, two ended lower, by 1 and 4 meV per formula unit. "], "doubts": ["Some of these results are doubtful; see the notes after them."], "static_permittivity_normal_to_the_layers": {"PBEsol": 25.2, "LDA": 21.6}, "mean_static_permittivity": {"PBEsol": 62.6, "LDA": 64.2}, "principal_static_permittivities": {"PBEsol": [23.7, 78.7, 85.3], "LDA": [21.6, 85.0, 86.0]}, "normal to the layers": {"static_permittivity's_numerical_range": {"PBEsol": [24.8, 25.6], "LDA": [21.5, 21.7]}, "permittivity_between_fields_of_±1_MV_per_cm": {"PBEsol": 25.3, "LDA": 21.5}, "polarisation_gained_in_each_field_uC_per_cm2": {"PBEsol": [2.15, 2.15], "LDA": [1.82, 1.82]}, "energy_stored_in_each_field_J_per_cm3": {"PBEsol": [1.08, 1.08], "LDA": [0.91, 0.91]}}, "its_share_of_the_ions'_permittivity": {"PBEsol": [0.13, 0.13, 0.1], "LDA": [0.17, 0.17, 0.42]}, "the_cell's_lowest_and_highest_optical_vibration_per_cm": {"PBEsol": [-7, 884]}, "gap_eV": {"PBEsol": 2.08, "LDA": 2.04, "HSE06": 3.6, "dielectric-dependent hybrid": 3.51}, "dielectric-dependent_hybrid's_share_of_exact_exchange": 0.161, "space_group": {"r²SCAN+rVV10": "C2, barely polar", "PBEsol": "C2, with a polar distortion", "LDA": "C222_1"}, "a_b_c_A": {"PBEsol": [3.81, 3.81, 9.714], "LDA": [3.776, 3.776, 9.639]}, "angles_deg": {"PBEsol": [90.1, 89.9, 90.0], "LDA": [90.0, 90.0, 90.0]}, "volume_per_formula_unit_A3": {"PBEsol": 35.26, "LDA": 34.36}, "polarisation_of_the_ions'_shifts_by_formal_charges_uC_per_cm2": {"PBEsol": 1.8, "LDA": 0.0}, "saddles_that_it_left": {"LDA": ["I-4m2, with a vibration of 56i per cm, for a gain of 0.49 meV per formula unit"]}, "changes": {"from": "anatase TiO₂, stress-free", "1000 over the mean static permittivity": {"PBEsol": -3.3, "LDA": -6.8, "methods_agree_on_the_sign": "yes"}, "the gap, in eV": {"PBEsol": -0.06, "LDA": -0.07, "HSE06": -0.09, "dielectric-dependent hybrid": 0.01, "methods_agree_on_the_sign": "too close to tell"}}, "notes_on_the_results": {"doubts": ["The cell has a polar distortion in r²SCAN+rVV10 and PBEsol but not in the LDA, so their static permittivities lie on opposite sides of a polar instability.", "In PBEsol the cell is polar, so its permittivity may be a frozen ferroelectric's, and far from that at room temperature.", "In PBEsol a vibration is so flat that the space group, and the directions of any tilts or polarisation, aren't settled."]}, "run_times": ["a search with the learned potential PET-MAD (36 atoms): 167 s on 16 vCPUs (Intel Xeon).", "PBEsol relaxation in VASP, 2 runs (36 atoms): 574 to 575 s each on 32 vCPUs (AMD EPYC).", "PBEsol forces on displaced atoms in VASP, 6 runs (36 atoms): 1,240 to 2,024 s each on 32 vCPUs (AMD EPYC, Intel Xeon).", "r²SCAN+rVV10 relaxation in VASP, 5 runs (36 atoms): 1,193 to 2,406 s each on 32 vCPUs (AMD EPYC, Intel Xeon).", "PBEsol permittivity and Born charges by perturbation theory in VASP, 2 runs (36 atoms): 2,941 to 3,366 s each on 32 vCPUs (AMD EPYC, Intel Xeon).", "r²SCAN+rVV10 forces on displaced atoms in VASP, 13 runs (36 atoms): 670 to 2,069 s each on 32 vCPUs (AMD EPYC, Intel Xeon).", "r²SCAN+rVV10 relaxation under constant forces in VASP, 2 runs (36 atoms): 1,281 to 2,440 s each on 32 vCPUs (AMD EPYC, Intel Xeon).", "r²SCAN+rVV10 levels on a fine mesh in VASP (36 atoms): 431 s on 32 vCPUs (Intel Xeon).", "PBEsol relaxation under constant forces in VASP (36 atoms): 581 s on 32 vCPUs (Intel Xeon).", "PBEsol levels on a fine mesh in VASP, 2 runs (36 atoms): 166 to 221 s each on 32 vCPUs (AMD EPYC, Intel Xeon).", "LDA relaxation in VASP, 3 runs (36 atoms): 398 to 1,214 s each on 32 vCPUs (AMD EPYC, Intel Xeon).", "LDA forces on displaced atoms in VASP, 6 runs (36 atoms): 734 to 1,288 s each on 32 vCPUs (AMD EPYC, Intel Xeon).", "LDA permittivity and Born charges by perturbation theory in VASP (36 atoms): 1,842 s on 32 vCPUs (AMD EPYC).", "LDA relaxation under constant forces in VASP (36 atoms): 485 s on 32 vCPUs (AMD EPYC).", "LDA levels on a fine mesh in VASP (36 atoms): 391 s on 32 vCPUs (AMD EPYC).", "HSE06 single point in VASP (36 atoms): 2,273 s on 32 vCPUs (AMD EPYC).", "dielectric-dependent hybrid single point in VASP (36 atoms): 1,652 s on 32 vCPUs (Intel Xeon)."]}